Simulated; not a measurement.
{"formula": "La2Au17", "space_group": "R-3m", "property": "Mössbauer parameters", "of": {"nucleus": "197Au"}, "method": {"name": "r²SCAN", "program": "dft", "known_error": "Those of linear gold(I) were 11 to 38% too small, and those of square-planar gold(III) up to 1.9 mm/s off, most of all where the measured one is near zero."}, "notes": ["Spin–orbit coupling is left out, which can move the gradients at and beside Au. In our tests it moved some heavy elements' by next to nothing, and Bi's in Bi₂Se₃ by over half."], "values": {"sites": {"Au1": {"isomer_shift_mm_per_s": null, "quadrupole_splitting_mm_per_s": 1.17, "Vzz_1e21_V_per_m2": 11.1, "asymmetry": 0, "Vzz_axis": "along c (towards a neighbouring Au)"}, "Au2": {"isomer_shift_mm_per_s": null, "quadrupole_splitting_mm_per_s": 1.24, "Vzz_1e21_V_per_m2": 11.6, "asymmetry": 0.21, "Vzz_axis": "at 80° to its shortest bond (to Au)"}, "Au3": {"isomer_shift_mm_per_s": null, "quadrupole_splitting_mm_per_s": -2.11, "Vzz_1e21_V_per_m2": -19.7, "asymmetry": 0.21, "Vzz_axis": "at 17° to its shortest bond (to Au)"}, "Au4": {"isomer_shift_mm_per_s": null, "quadrupole_splitting_mm_per_s": -2.1, "Vzz_1e21_V_per_m2": -19.3, "asymmetry": 0.36, "Vzz_axis": "at right angles to c"}}}, "structure": {"cell": {"a": 9.594, "c": 14.188}, "sites": [["La", "6c", 0, 0, 0.337], ["Au", "6c", 0, 0, 0.1029], ["Au", "9d", 0.5, 0, 0.5], ["Au", "18f", 0.3024, 0, 0], ["Au", "18h", 0.1613, 0.8387, 0.4817]], "relaxed_in": "r²SCAN", "starting_structure": "a calculated one from the Alexandria database"}, "ground_state": {"method": "r²SCAN", "program": "dft", "energy_above_hull_meV_per_atom": 26, "magnetic_order": "none"}, "notes_on_the_results": {"notes": ["The parameters are for atoms at rest. Velocities are for the γ ray of 77.3 keV. The splitting has the sign of eQVzz, for the ground level's tabulated quadrupole moment Q of +547 mb (Stone, IAEA, INDC(NDS)-0833, 2021). A site's number counts its element's sites in the structure's order.", "At Au1 the isomer shift comes out as +0.90 mm/s.", "At Au2 the isomer shift comes out as +0.31 mm/s.", "At Au3 the isomer shift comes out as +1.43 mm/s.", "At Au4 the isomer shift comes out as +0.98 mm/s.", "By Löwdin's projections in the DFT code, Au2's d orbitals hold 9.72 electrons, and dxy + dx²−y² − (dxz + dyz)/2 − dz² is −0.02, with z along the axis of Vzz; Au3's d orbitals hold 9.74 electrons, and dxy + dx²−y² − (dxz + dyz)/2 − dz² is +0.02, with z along the axis of Vzz; Au4's d orbitals hold 9.72 electrons, and dxy + dx²−y² − (dxz + dyz)/2 − dz² is +0.02, with z along the axis of Vzz. These counts move charge from anions to cations, so they compare only between sites with like neighbours, and to about 0.03 electron. A positive imbalance makes Vzz more positive, but uneven p orbitals, which aren't counted, often outweigh it.", "The isomer shift is against a source in Pt, from the density at the nucleus by a straight line that is fitted to the measured shifts of 12 sites. It misses those by nearly a fifth of their range, so the shift isn't given as a value."]}, "run_times": {"this_property": ["r²SCAN single point with electric field gradients (19 atoms, 9×9×9 k-mesh): 32 s on 16 vCPUs (Intel Xeon).", "r²SCAN single point with electric field gradients on a coarser k-mesh as a check (19 atoms, 256 k-points): 2.1 min on 4 vCPUs (Intel Xeon).", "r²SCAN single point (19 atoms, 256 k-points): 17 s on 16 vCPUs (AMD EPYC).", "Together these used 21 vCPU-minutes."]}}